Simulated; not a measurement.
{"formula": "BaPdS2", "space_group": "Cmcm", "property": "point defect", "of": {"defect": "interstitial Pd"}, "method": {"name": "HSE06 supercell at one k-point, with the atoms held where r²SCAN+rVV10 left them after a search in PBEsol, and corrected for its size", "program": "VASP 6.6.1, with our DFT code for the band gap and the permittivities, and pydefect 0.10.1 for the correction", "known_error": "This sort of defect wasn't checked systematically, but donors' levels deeper than 0.1 eV were 0.3 eV from measured ones on average, and anion vacancies' 0.5 eV."}, "notes": ["Each charge's spin was chosen at a k-point that splits degenerate levels, and in PBEsol unless another came close there, so a higher one may be the true one. Only its likeliest places were calculated, so a lower one may have been missed. Only the nearest neighbours are listed, so longer bonds may be left out."], "caution": "Some of these results are doubtful; see the notes after them.", "values": {"host_band_gap_eV": 1.19, "stable_charges": [2, 0], "further_charges_may_be_stable": true, "transition_levels": [{"charges": "+2/0", "above_valence_band_eV": 0.47, "below_conduction_band_eV": 0.72}]}, "structure": {"cell": {"a": 6.782, "b": 10.663, "c": 5.6}, "sites": [["Ba", "4c", 0, 0.3496, 0.25], ["Pd", "4a", 0, 0, 0], ["S", "8g", 0.2374, 0.0965, 0.25]], "relaxed_in": "r²SCAN+rVV10", "starting_structure": "a calculated one from the Materials Project"}, "ground_state": {"method": "r²SCAN+rVV10", "program": "our DFT code", "energy_above_hull_meV_per_atom": 15, "magnetic_order": "none"}, "notes_on_the_results": {"notes": ["Charges from +4 to 0 were calculated, in a supercell of 48 atoms whose images lie 10.7 Å apart. There, at one mean-value k-point, away from Γ, VASP relaxed ten defect structures with PBEsol, and then, with r²SCAN+rVV10, the best at each charge that the defect held. A relaxation stops, often at its first step in the second functional, once it is predicted to gain under 4 meV more in the first or 8 meV in the second, and that gain is counted. One that runs out of steps may have up to 50 meV left. The size correction (after Kumagai and Oba) uses a static permittivity of 10 to 27 by axis, from our DFT code's perturbation theory with r²SCAN. That functional gives this crystal a direct gap of only 0.32 eV, so the permittivity is a rough one, from a coarse k-mesh that avoids the points of high symmetry.", "VASP then ran HSE06 on three of the defect's structures and on the perfect cell, with the atoms held. Those are the states that were stable in r²SCAN or might become so, with any other spin that lay lowest in PBEsol but that neither of the two could hold, and the hybrid hasn't tested any other charge. The valence-band top is the perfect cell's highest level, moved by r²SCAN's step from its k-point to the true top, and the gap of 1.2 eV is HSE06's by our DFT code.", "As the Fermi level rises through the gap, the defect's charge goes from +2 to 0. (+2/0) lies 0.47 eV above the valence-band top and 0.72 eV below the conduction-band bottom. It takes more than one electron at once (negative U), and there the charge +1 lies 0.31 eV higher. No negative state was found to be stable in the gap.", "Counting from the valence-band top, the study from r²SCAN+rVV10's energies, in the same gap, has (+2/0) at 0.34 eV.", "At a charge of +2, it has 4 S at 2.38 Å, and 2 Ba atoms have moved 0.8 Å away from it. At a charge of 0, it has 2 S at 2.44 Å and 2 Pd at 2.87 Å.", "Where Pd has a partly filled d or f shell, its levels are less sure, since its structures and spins come from semilocal functionals, and a hybrid too can misplace such a shell. No run was made at a negative charge, since the search stops where PBEsol shows no level of the defect's own for more electrons, so such a state isn't ruled out. Not every starting structure settled in the search for a distortion that traps an electron at a charge of +2, so a lower state at a charge of +1 may have been missed.", "The remaining notes are on the crystal's structure and ground state.", "In r²SCAN+rVV10, a gap as narrow as this crystal's is often half the real one, or less."]}, "run_times": {"this_property": ["Our DFT code, r²SCAN single point, 2 runs (8 atoms): 9 s (48 k-points) and 11 s (192 k-points) on 4 vCPUs (AMD EPYC).", "Our DFT code, r²SCAN single point with band energies, 3 runs (8 atoms): from 6 s (105 k-points, bands at 4 k-points) to 20 s (120 k-points, bands at 108 k-points) on 4 vCPUs (AMD EPYC), summing to 37 s.", "Our DFT code, HSE06 single point with band energies (8 atoms, 105 k-points, bands at 1 k-point): 78 s on 16 vCPUs (AMD EPYC).", "Our DFT code, r²SCAN DFPT permittivity and Born charges with their ground state (8 atoms, 48 k-points): 3.3 min on 4 vCPUs (AMD EPYC).", "Our DFT code, r²SCAN DFPT Γ-point phonons with their ground state (8 atoms, 48 k-points): 5.0 min on 16 vCPUs (AMD EPYC).", "pydefect, finite-size charge corrections, 12 runs: 2 to 3 s each on 4 vCPUs, summing to 25 s.", "Its runs, timed or not, include those on the perfect crystal, and the semilocal search for the defect's structures."]}}